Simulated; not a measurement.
{"formula": "Mg3Rh2Si3", "space_group": "Pnma", "property": "electric field gradients and quadrupole couplings", "method": {"name": "r²SCAN", "program": "dft", "known_error": "In our tests on 74 crystals, 83 quadrupole couplings of various elements lay typically 10% from the measured ones, and within 25% four times in five, though small ones can be far off."}, "notes": ["The gradients are for atoms at rest. Vzz is the tensor's principal value of largest size. A coupling is the size of eQVzz/h, for the isotope's tabulated quadrupole moment Q (Stone, IAEA, INDC(NDS)-0833, 2021). A site's number counts its element's sites in the structure's order."], "caution": "Some of these results are doubtful; see the notes after them.", "values": {"sites": {"Mg1": {"Vzz_1e21_V_per_m2": -0.83, "asymmetry": 0.25, "Vzz_axis": "towards a neighbouring Si", "isotope": "25Mg", "quadrupole_coupling_size_MHz": 4.02, "highest_NQR_line_MHz": 1.19}, "Mg2": {"Vzz_1e21_V_per_m2": 1.71, "asymmetry": 0.94, "Vzz_axis": "at 50° to its shortest bond (to Si)", "isotope": "25Mg", "quadrupole_coupling_size_MHz": 8.25, "highest_NQR_line_MHz": 2.2}, "Rh": {"Vzz_1e21_V_per_m2": -4.78, "asymmetry": 0.74}, "Si1": {"Vzz_1e21_V_per_m2": 3.94, "asymmetry": 0.07}, "Si2": {"Vzz_1e21_V_per_m2": 5.66, "asymmetry": 0.43}}}, "structure": {"cell": {"a": 7.1, "b": 14.474, "c": 5.176}, "sites": [["Mg", "4c", 0.1891, 0.25, 0.1144], ["Mg", "8d", 0.029, 0.1186, 0.606], ["Rh", "8d", 0.114, 0.608, 0.8937], ["Si", "4c", 0.3404, 0.25, 0.6192], ["Si", "8d", 0.1793, 0.0326, 0.1107]], "relaxed_in": "r²SCAN", "starting_structure": "a calculated one from the Alexandria database"}, "ground_state": {"method": "r²SCAN", "program": "dft", "energy_above_hull_meV_per_atom": 86, "magnetic_order": "none"}, "notes_on_the_results": {"notes": ["At Rh, Si1 and Si2, a coarser mesh of k-points may change the gradient by up to a quarter, or by 0.04 × 10²¹ V/m² where it is small.", "Where the asymmetry is near 1, Vzz's sign and axis say little.", "The remaining notes are on the crystal's structure and ground state.", "Started from a learned potential's guess instead, DFT relaxes the crystal into another form, with space group Pnma and 16.78 Å³ per atom, which is 11 meV per atom lower, and which the energy above the hull doesn't count."]}, "run_times": {"this_property": ["r²SCAN single point with electric field gradients, 2 runs (32 atoms): 32 s (96 k-points) and 48 s (192 k-points) on 16 vCPUs (Intel Xeon)."]}}